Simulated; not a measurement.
{"formula": "Sc2CrVO6", "space_group": "R3", "property": "magnetocrystalline anisotropy and orbital moments", "method": {"name": "r²SCAN with spin–orbit coupling, in the projected form, by second variation, without the spins' canting", "program": "dft", "known_error": "Our tests hardly cover such a crystal, and so don't give its error. r²SCAN has no unique form for spins that can tilt. On 60 random magnets with small cells, in the DFT code but with older PAW data and coarser k-meshes, the spin–orbit part in its multicollinear form, which we trust less, differed from the projected form's by a median of 21%, and had the other sign for 6."}, "notes": ["In the calculated order, spins are opposed in all of the Cr–V pairs at 3.75 Å and in none at 3.80 Å. The real crystal's pattern can be another.", "Spin–orbit coupling is added to the collinear state by second variation. In r²SCAN the spin moments within atomic spheres are Cr ±2.38, V ±1.47 μB. This calculation leaves out the U, so its moments and gap differ from the ground state's. The magnetic atoms are taken to be those of Cr and V. Without spin–orbit coupling, and on a rough k-mesh, the gap is about 1.0 eV.", "The anisotropy is for 0 K, and includes the dipolar energy. We haven't tested the orbital moments against measurements.", "The remaining notes are on the crystal's structure and ground state.", "In our tests on oxides, the gap in r²SCAN with a U missed measured ones by 0.5 eV on average, and was about as often too wide as too narrow.", "r²SCAN+U can choose the wrong magnetic order, or give one to a crystal that really has none."], "caution": "Some of these results are doubtful; see the notes after them.", "values": {"anisotropy_constant_MJ_per_m3": -0.21, "anisotropy_energy_meV_per_magnetic_atom": -0.071, "easy_plane_at_right_angles_to": "c", "direction_is_clear_of_the_known_error": null, "orbital_moments_μB": {"spins along c": {"Cr": -0.023, "V": -0.023}, "spins along a": {"Cr": -0.023, "V": -0.033}}}, "structure": {"cell": {"a": 5.179, "c": 13.837}, "sites": [["Sc", "3a", 0, 0, 0], ["Sc", "3a", 0, 0, 0.4996], ["Cr", "3a", 0, 0, 0.7069], ["V", "3a", 0, 0, 0.2096], ["O", "9b", 0.0454, 0.6912, 0.7779], ["O", "9b", 0.0473, 0.3572, 0.2791]], "relaxed_in": "r²SCAN+U (U = 1 eV on Cr and 1 eV on V)", "starting_structure": "a calculated one from the Alexandria database"}, "ground_state": {"method": "r²SCAN+U", "program": "dft", "energy_above_hull_meV_per_atom": 36, "magnetic_order": "antiferromagnetic"}, "notes_on_the_results": {"notes": ["These values may be far off, even in sign, since it is an insulator whose V has 2 of one spin's d orbitals, and none of the other's, over 80% full.", "The spins come out lying in the plane at right angles to c. Along c they cost 0.071 meV per magnetic atom more, so K = −0.214 MJ/m³. In our tests on insulators semilocal functionals have missed by as much as this K, so which direction is easiest is in some doubt.", "In meV per magnetic atom, the energy along a less that along c is made of −0.052 from spin–orbit coupling in second variation and −0.020 from the dipolar fields between the atoms (without a sample's shape). Half the change in each element's spin–orbit energy is Sc +0.001, Cr +0.002, V −0.051, O −0.003. That splits what two elements cause together equally between them, and would add up to the first part if second order were exact.", "Orbital moments are means over a site's atoms, projected on orthogonalised (Löwdin) atomic orbitals, in second variation, and positive where parallel to the atom's spin.", "The dipolar part is summed over the spin density of the run without spin–orbit coupling. It leaves out each atom's field on itself, taking an atom to be all the points that lie nearest to it. With touching spheres as the atoms, it would be −0.021 meV per magnetic atom, in place of −0.020.", "In its projected form, r²SCAN sees the spin density only along the direction that is being tested, so a tilt of the spins away from that direction has no exchange field. Symmetry lets the spins cant when they lie along some of these directions. The projected form leaves out the energy of that canting, which can exceed the whole anisotropy, and reverse its sign. Second variation in the multicollinear form, which includes canting but can also give an ion a false anisotropy, above all one of spin ½, would make the whole energy along a less that along c −0.018 meV per magnetic atom, in place of −0.071.", "The finest k-mesh has 392 points, with a smearing of 0.05 eV. The directions are compared by their free energies at that smearing. The PAW data and the cutoff, of 594 eV, are the defaults of the DFT code."]}, "run_times": {"this_property": ["r²SCAN single point (20 atoms, 49 k-points, spin-polarised): 26 s on 4 vCPUs (Intel Xeon).", "NumPy and SciPy, dipolar sum over the spin density: 12 s on 4 vCPUs (Intel Xeon).", "r²SCAN single point with force-theorem magnetic anisotropy, continued from the converged state, 3 runs (20 atoms, 49 k-points, spin-polarised): from 50 s to 4.8 min (392-point k-mesh for the non-self-consistent bands) on 4 vCPUs (Intel Xeon), summing to 8.5 min.", "Together these used 36 vCPU-minutes."]}}